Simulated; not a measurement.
{"formula": "LaNiNpO6", "space_group": "P-31c", "property": "relaxed structure and formation energy", "method": {"name": "r²SCAN+U (U = 2.4 eV on Ni)", "program": "dft", "known_error": "On oxides and halides with a U in our tests, it missed measured formation enthalpies by 0.03 eV per atom and volumes by 1% on average."}, "notes": ["A learned potential took the relaxation's first steps, and DFT finished it. No distortion of lower symmetry was looked for, except any that an order of spins or orbitals brings, so the crystal may be unstable against one.", "The values with spin–orbit coupling rest on a further run, with no atom moved and the spins started along c. All the others leave it out. With Pa to Cm we haven't tested the coupling's effect on the formation energy against measurement, and it can differ much between functionals and between programs.", "The hull is built from a list of measured and predicted phases of these elements, in the same method. Most of those were relaxed by a learned potential and then loosely by DFT, which in a few left the potential's cell as it was.", "The energies of the metals with a U, and of O₂, F₂ and Cl₂, each have a shift that is fitted to measured formation enthalpies.", "Our list of phases has no other structure of this formula, so none was compared.", "Neptunium has no stable isotope, so this crystal is radioactive.", "In our tests on oxides of divalent Mn or Ni, the gap in r²SCAN with a U was mostly too narrow, by up to 1.8 eV.", "With spin–orbit coupling a gap in r²SCAN+U is usually too narrow, so it needn't be nearer the real one than the gap without.", "r²SCAN+U can choose the wrong magnetic order, or give one to a crystal that really has none."], "caution": "Some of these results are doubtful; see the notes after them.", "structure": {"cell": {"a": 5.295, "c": 10.605}, "sites": [["La", "2b", 0, 0, 0], ["Ni", "2c", "1/3", "2/3", 0.25], ["Np", "2d", "2/3", "1/3", 0.25], ["O", "12i", 0.0077, 0.3643, 0.6432]], "relaxed_in": "r²SCAN+U (U = 2.4 eV on Ni)", "before_relaxation": {"source": "a calculated one from the Alexandria database", "space_group": "P-31c", "cell": {"a": 5.35, "c": 10.593}, "sites": [["La", "2b", 0, 0, 0], ["Ni", "2c", "1/3", "2/3", 0.25], ["Np", "2d", "2/3", "1/3", 0.25], ["O", "12i", 0.0096, 0.3635, 0.6426]]}}, "values": {"formation_energy_eV_per_atom": -2.754, "energy_above_hull_meV_per_atom": 31, "band_gap_eV": 0.9, "gap_is_direct": false, "least_direct_gap_eV": 0.92, "density_g_per_cm3": 6.84, "volume_Å3_per_atom": 14.31, "magnetic_order": "antiferromagnetic", "kind_of_order_is_decided_in_this_method": false, "net_moment_μB_per_formula_unit": 0.0, "formation_energy_with_spin_orbit_eV_per_atom": -2.8, "band_gap_with_spin_orbit_eV": 0.71, "dimensions_of_bonding": 3, "is_polar": false, "nearest_neighbours_Å": {"Np–O": 2.01, "Ni–O": 2.07, "La–O": 2.44}, "neighbours": {"La": "6 O at 2.44 Å [LaO₆ octahedron, angles 85 to 95°]", "Ni": "6 O at 2.07 Å [NiO₆ octahedron, angles 82 to 93°]", "Np": "6 O at 2.01 Å [NpO₆ octahedron, angles 84 to 93°]", "O": "1 Np at 2.01 Å, 1 Ni at 2.07 Å and 1 La at 2.44 Å"}, "shortest_distances_of_other_pairs_Å": {"Ni–Np": 3.06}, "lowest_mixture_of_other_formulas": [{"formula": "LaNpO5", "space_group": "C2/c", "share_of_atoms": 0.583, "formation_energy_eV_per_atom": -3.225, "structure_is_by_analogy": true}, {"formula": "Ni7O8", "space_group": "Fm-3m", "share_of_atoms": 0.208, "formation_energy_eV_per_atom": -1.166, "structure_is_from": "our own calculations"}, {"formula": "La2NpO6", "space_group": "Cc", "share_of_atoms": 0.125, "formation_energy_eV_per_atom": -3.631, "structure_is_by_analogy": true}, {"formula": "NiNpO4", "space_group": "P2_1/c", "share_of_atoms": 0.083, "formation_energy_eV_per_atom": -2.489, "structure_is_from": "Alexandria"}], "energy_above_that_mixture_meV_per_atom": 31}, "notes_on_the_results": {"notes": ["The lowest orders that were compared lie within 1 meV per magnetic atom of each other, so in this method the crystal would order only below about 10 K, if at all, unless other pairs of spins couple more strongly.", "Through its 6 O, La shares corners with 6 Ni and 6 Np. Through its 6 O, Ni shares edges with 3 Np, and corners with 6 La. Through its 6 O, Np shares edges with 3 Ni, and corners with 6 La.", "The formation energy is relative to double hcp La, Ni's fitted energy, α-Np and O₂'s fitted energy.", "The magnetic order is undecided, since the lowest states are too close to rank with confidence.", "Occupations of the d shells' natural orbitals, out of 1 for each spin, with U = 2.4 eV on Ni: Ni, majority 0.99 × 5 and minority 0.99 × 3, 0.16 × 2.", "The band gap is indirect, from M to Γ. The least direct gap lies at M."]}, "run_times": {"relaxation_and_ground_state": ["The learned potential PET-OMat, first guess at the structure, which DFT may not use (18 atoms): 12 s on 4 vCPUs (AMD EPYC).", "r²SCAN+U single point, 7 runs (18 atoms): from 24 s (75 k-points, light settings) to 55 s (75 k-points, spin-polarised, light settings) on 4 vCPUs (Intel Xeon), summing to 5.0 min.", "r²SCAN+U single point, 8 runs (spin-polarised): from 18 s (18 atoms, 192 k-points) to 74 s (36 atoms, 48 k-points, light settings) on 16 vCPUs, summing to 5.2 min.", "r²SCAN+U relaxation (18 atoms, 75 k-points, spin-polarised, 6 steps): 2.1 min on 16 vCPUs (Intel Xeon).", "r²SCAN+U single point with band energies, 2 runs (18 atoms, 196 k-points, spin-polarised): 66 s (bands at 9 k-points) and 77 s (bands at 70 k-points) on 16 vCPUs (Intel Xeon).", "r²SCAN+U single point with band energies (18 atoms, 75 k-points, bands at 10 k-points, spin-polarised): 87 s on 4 vCPUs (Intel Xeon).", "r²SCAN+U+SOC single point with band energies, 2 runs (18 atoms, 75 k-points): 4.1 min (bands at 10 k-points) and 12 min (with a search for the band edges over many further k-points) on 16 vCPUs (Intel Xeon).", "Together these used 7.3 vCPU-hours."]}}